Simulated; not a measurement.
{"formula": "Ce4NS3Cl3", "space_group": "Cmc2_1", "property": "electric field gradients and quadrupole couplings", "method": {"name": "r²SCAN", "program": "dft", "known_error": "In our tests on 74 crystals, none a known magnet or with a U, 83 quadrupole couplings lay typically 10% from the measured ones, but small ones can be far off, and in four salts with nearly degenerate d orbitals Fe's Mössbauer splittings were mostly 1.6 to 3 times too large."}, "notes": ["The gradients are for atoms at rest. Vzz is the tensor's principal value of largest size. A coupling is the size of eQVzz/h, for the isotope's tabulated quadrupole moment Q (Stone, IAEA, INDC(NDS)-0833, 2021). A site's number counts its element's sites in the structure's order.", "Spin–orbit coupling is left out, which can move the gradients at and beside Ce. In our tests it moved some heavy elements' by next to nothing, and Bi's in Bi₂Se₃ by over half.", "The gradients are those of the magnetic state, whose order, uneven filling of the orbitals or slight distortion can give a site a gradient or an asymmetry that the structure's symmetry forbids. Where it makes a site's atoms differ, the largest is given. An NQR line leaves out the hyperfine field of that order, which would split it.", "The remaining notes are on the crystal's structure and ground state.", "r²SCAN leaves the 4f electron of trivalent Ce at the Fermi level, which can make an insulator a metal. A partly filled 4f shell has several states in r²SCAN, and a calculation can end in one that is up to 0.1 eV per atom above the lowest.", "r²SCAN can choose the wrong magnetic order, or give one to a crystal that really has none."], "caution": "The crystal's structure or ground state is in some doubt; see the notes after the results.", "values": {"sites": {"Ce1": {"Vzz_1e21_V_per_m2": null}, "Ce2": {"Vzz_1e21_V_per_m2": null}, "Ce3": {"Vzz_1e21_V_per_m2": null}, "N": {"Vzz_1e21_V_per_m2": 1.15, "asymmetry": 0.15, "isotope": "14N", "quadrupole_coupling_size_MHz": 0.569, "highest_NQR_line_MHz": 0.449}, "S1": {"Vzz_1e21_V_per_m2": 1.02, "asymmetry": 0.51, "isotope": "33S", "quadrupole_coupling_size_MHz": 1.71, "highest_NQR_line_MHz": 0.893}, "S2": {"Vzz_1e21_V_per_m2": 1.41, "asymmetry": 0.6, "isotope": "33S", "quadrupole_coupling_size_MHz": 2.36, "highest_NQR_line_MHz": 1.25}, "Cl1": {"Vzz_1e21_V_per_m2": -2.49, "asymmetry": 0.02, "Vzz_axis": "at 88° to its shortest bond (to Ce)", "isotope": "35Cl", "quadrupole_coupling_size_MHz": 4.92, "highest_NQR_line_MHz": 2.46}, "Cl2": {"Vzz_1e21_V_per_m2": -1.6, "asymmetry": 0.25, "isotope": "35Cl", "quadrupole_coupling_size_MHz": 3.17, "highest_NQR_line_MHz": 1.6}}}, "structure": {"cell": {"a": 9.366, "b": 16.211, "c": 6.947}, "sites": [["Ce", "4a", 0, 0.1597, 0], ["Ce", "4a", 0, 0.2983, 0.4571], ["Ce", "8b", 0.1993, 0.1021, 0.4578], ["N", "4a", 0, 0.1668, 0.3437], ["S", "4a", 0, 0.0285, 0.7285], ["S", "8b", 0.2004, 0.2333, 0.7422], ["Cl", "4a", 0, 0.3721, 0.0707], ["Cl", "8b", 0.1966, 0.4344, 0.5655]], "relaxed_in": "r²SCAN", "starting_structure": "a calculated one from the Materials Project"}, "ground_state": {"method": "r²SCAN", "program": "dft", "energy_above_hull_meV_per_atom": 0, "magnetic_order": "ferrimagnetic"}, "notes_on_the_results": {"notes": ["In 10²¹ V/m², Vzz comes out as −24.2 (asymmetry 0.00) at Ce1, −12.7 (asymmetry 0.07) at Ce2 and −12.9 (asymmetry 0.10) at Ce3. That isn't given as a value, since the f shell may be partly filled, and this calculation can't be relied on for which of its orbitals are filled.", "The remaining notes are on the crystal's structure and ground state.", "The crystal's relaxation began in space group P6_3mc with 22 atoms in the primitive cell, and didn't keep that symmetry.", "Beside the open 4f shell of trivalent Ce, the gap in r²SCAN usually opens at the 4f levels, and one of this size was typically a third of HSE06's in our tests."]}, "run_times": {"this_property": ["r²SCAN single point with electric field gradients, 2 runs (22 atoms, 96 k-points, spin-polarised): 83 to 91 min each on 16 vCPUs (AMD EPYC).", "r²SCAN single point (22 atoms, 96 k-points, spin-polarised): 1.8 h on 16 vCPUs (AMD EPYC).", "Together these used 76 vCPU-hours."]}}